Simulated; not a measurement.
{"formula": "Cs3BaPb2F9", "space_group": "P-3m1", "property": "refractive index and optical absorption", "method": {"name": "r²SCAN by independent particles, moved to HSE06's gap, without excitons, local fields, phonons or spin–orbit coupling", "program": "dft", "known_error": "In our tests on 54 crystals with direct gaps over 1.2 eV, it missed the refractive index measured below the gap by 3% on average, while Abbe numbers were about a quarter too high, and absorption near the edge was often only half the measured."}, "notes": ["If p, d or f levels of Pb form a band edge, spin–orbit coupling mixes them, which can shrink the spread between polarisations.", "The onsets share the error of HSE06's gap. In our tests on ten halides of Tl or Pb, HSE06 without spin–orbit coupling missed the measured gap by 0.3 eV on average, either way.", "In our tests on five halides of Tl or Pb, HSE06's gap with the coupling was 0.4 to 1.0 eV narrower than the measured one.", "The remaining notes are on the crystal's structure and ground state.", "Without spin–orbit coupling, the gap in r²SCAN of a halide of Tl or Pb is typically about 10% too narrow.", "With spin–orbit coupling a gap in r²SCAN is usually too narrow, so it needn't be nearer the real one than the gap without."], "caution": "Some of these results are doubtful; see the notes after them.", "values": {"refractive_index_at_long_wavelengths": 1.6, "electronic_permittivity": 2.56, "refractive_index_at_589_nm": 1.62, "refractive_index_at_589_nm_by_polarisation": {"across c": 1.62, "along c": 1.63}, "birefringence_at_long_wavelengths": 0.002, "birefringence_at_589_nm": 0.003, "abbe_number": 37, "onset_of_direct_absorption_at_1_per_μm_eV": 5.12, "onset_above_band_gap_eV": 0.05, "onset_of_direct_absorption_at_10_per_μm_eV": 5.36, "direct_absorption_at_589_nm_per_μm": 0, "efficiency_of_an_ideal_solar_cell_0.5_μm_thick_by_direct_absorption_percent": 0.0}, "structure": {"cell": {"a": 6.879, "c": 8.705}, "sites": [["Cs", "1a", 0, 0, 0], ["Cs", "2d", "1/3", "2/3", 0.2908], ["Ba", "1b", 0, 0, 0.5], ["Pb", "2d", "1/3", "2/3", 0.8333], ["F", "3e", 0.5, 0, 0], ["F", "6i", 0.1659, 0.8341, 0.6828]], "relaxed_in": "r²SCAN", "starting_structure": "a calculated one from the Alexandria database"}, "ground_state": {"method": "r²SCAN", "program": "dft", "energy_above_hull_meV_per_atom": 40, "magnetic_order": "none"}, "notes_on_the_results": {"notes": ["Every transition is moved up by 0.72 eV, which makes the least direct gap 5.07 eV, as in HSE06. That is also its band gap.", "The transition across r²SCAN's least direct gap, at Γ, is allowed: its Kane energy 2|p|²/m is 1.45 eV, as a mean over polarisations (0.00 across c and 4.3 along c).", "Some polarisation reaches 1 per μm at 5.07 eV, and at 5.26 eV all of them do, a spread of 0.18 eV. By axis, it is first reached at 5.26 eV across c and 5.07 eV along c.", "Up to 12 eV, the mean ε₂, smoothed by 0.1 eV, has peaks of 2.7 at 6.7 eV, 2.5 at 8.6 eV and 1.7 at 10.4 eV.", "Spin–orbit coupling, which is left out, narrows the least direct gap by 0.77 eV, and may move the onsets by as much."]}, "run_times": {"this_property": ["HSE06 single point with band energies (15 atoms, 18 k-points, bands at 3 k-points): 29 s on 16 vCPUs (Intel Xeon).", "r²SCAN single point with independent-particle optics (15 atoms, 4×4×4 k-mesh, 135 bands, k·p interpolation between the k-points): 57 s on 4 vCPUs (Intel Xeon).", "r²SCAN single point with independent-particle optics (15 atoms, 4×4×4 k-mesh, 1 k-point for the optics, 39 empty bands): 22 s on 4 vCPUs (Intel Xeon).", "Together these used 13 vCPU-minutes."]}}